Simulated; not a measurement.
{"formula": "CaAl2O4", "space_group": "P2_1/m", "property": "dielectric response", "method": {"name": "r²SCAN perturbation theory, at 0 K", "program": "dft", "known_error": "In our tests against measurements, in r²SCAN, electronic permittivities of main-group and closed-shell compounds were typically 4% too high (65 crystals), and static ones under 20 were 4% off (85, mostly measured at room temperature)."}, "notes": ["The indices and the reflectance, at normal incidence, hold well below the gap and above the vibrations, and the polarisability is by Clausius and Mossotti's relation. A single permittivity is a mean over directions, and the single index and the reflectance follow from the mean electronic permittivity. The principal indices are listed lowest first, and the birefringence is their spread.", "Tensors have x along a and y in the plane of a and b, and a Born tensor is that of the atom at its site's listed position, with a row for each direction of the field. An element's sites are numbered in the structure's order.", "The listed frequencies are harmonic, at Γ and transverse, with each degenerate set given once. Stability away from Γ wasn't calculated.", "The remaining notes are on the crystal's structure and ground state.", "The gap in r²SCAN is typically 20 to 30% too narrow, by our tests."], "structure": {"cell": {"a": 5.559, "b": 3.761, "c": 7.052, "beta": 101.4}, "sites": [["Ca", "2e", 0.2313, 0.25, 0.4282], ["Al", "2e", 0.3464, 0.25, 0.8712], ["Al", "2e", 0.8442, 0.25, 0.8877], ["O", "2e", 0.0424, 0.25, 0.6969], ["O", "2e", 0.1433, 0.25, 0.0746], ["O", "2e", 0.5568, 0.25, 0.6934], ["O", "2e", 0.6421, 0.25, 0.0715]], "relaxed_in": "r²SCAN", "starting_structure": "a calculated one from the Materials Project"}, "values": {"static_permittivity": 9.85, "electronic_permittivity": 3.08, "ionic_permittivity": 6.77, "refractive_index": 1.76, "principal_refractive_indices": [1.748, 1.75, 1.768], "birefringence": 0.02, "reflectance_below_the_gap": 0.075, "electronic_polarisability_Å3_per_formula_unit": 7.07, "static_permittivity_tensor": [[10.4, 0, -0.08], [0, 10.3, 0], [-0.08, 0, 8.93]], "electronic_permittivity_tensor": [[3.06, 0, 0], [0, 3.06, 0], [0, 0, 3.13]], "born_charges_e": [{"site": "Ca", "mean": 2.34, "tensor": [[2.22, 0, 0.01], [0, 2.21, 0], [0.01, 0, 2.58]]}, {"site": "Al1", "mean": 2.89, "tensor": [[3.1, 0, -0.01], [0, 2.84, 0], [-0.06, 0, 2.74]]}, {"site": "Al2", "mean": 2.85, "tensor": [[2.94, 0, 0.01], [0, 2.9, 0], [0.06, 0, 2.72]]}, {"site": "O1", "mean": -2.03, "tensor": [[-2.27, 0, 0.1], [0, -1.65, 0], [0.07, 0, -2.18]]}, {"site": "O2", "mean": -2.06, "tensor": [[-1.83, 0, 0.01], [0, -2.34, 0], [-0.03, 0, -2.0]]}, {"site": "O3", "mean": -2.02, "tensor": [[-2.26, 0, -0.1], [0, -1.64, 0], [-0.08, 0, -2.16]]}, {"site": "O4", "mean": -1.98, "tensor": [[-1.91, 0, -0.01], [0, -2.32, 0], [0.03, 0, -1.7]]}], "infrared_active_frequencies_cm-1": [157, 199, 317, 322, 332, 342, 387, 402, 435, 482, 486, 519, 556, 570, 638, 646, 664, 707], "permittivity_that_each_adds": [0.6, 0.67, 0.59, 0.02, 0.63, 0.13, 0.07, 0.72, 0.06, 1.53, 0.04, 0.85, 0.64, 0.04, 0.02, 0.01, 0.02, 0.13], "other_optical_frequencies_cm-1": [205, 246, 254, 272, 307, 337, 350, 354, 406, 423, 450, 455, 476, 530, 544, 582, 635, 636, 674, 718, 756], "highest_polar_longitudinal_frequency_cm-1": 843}, "measured": ["Measured on CaAl2O4 (P21/c): refractive index 1.643 (at 589 nm).", "Measured on CaAl2O4 (P21/c): refractive index 1.643 (at 589 nm, single value).", "Measured on CaAl2O4 (P21/c): size of the birefringence 0.02 (single crystal, at 589 nm)."], "ground_state": {"method": "r²SCAN", "program": "dft", "energy_above_hull_meV_per_atom": 0, "magnetic_order": "none"}, "notes_on_the_results": {"notes": ["Of the 6.77 that the ions add to the mean permittivity, 1.53 comes from the vibration at 482 cm⁻¹ (kinetic energy 55% O and 44% Al), 0.85 from that at 519 cm⁻¹ (70% O and 30% Al) and 0.72 from that at 402 cm⁻¹ (77% O and 23% Al). The lowest vibration that adds 0.1 or more is at 157 cm⁻¹ (72% Ca, 17% Al and 12% O), and adds 0.60. The polar vibrations' mean frequency, weighted by what each adds and taken over inverse squares, is 307 cm⁻¹.", "The lowest optical vibration's kinetic energy is 72% Ca, 17% Al and 12% O, and the highest one's 98% O.", "The structure's symmetry forbids piezoelectricity."]}, "run_times": {"this_property": ["r²SCAN DFPT Γ-point phonons, permittivity and Born charges with their ground state (14 atoms, 60 k-points): 2.3 min on 16 vCPUs (AMD EPYC)."]}}